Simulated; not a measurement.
{"material": "amorphous Si₀.₈Zr₀.₂O₂ on monolayer MoS₂", "family": "amorphous insulators on monolayer channels", "design": {"channel": "MoS2", "host": "Si", "guest": "Zr", "share": 0.2, "nitrogen": 0}, "what": "band alignment of amorphous Si₀.₈Zr₀.₂O₂ and monolayer MoS₂, as the mean of 16 stacks", "method": "A stack is periodic, with one perfect trigonal prismatic sheet of 12 formula units between the two faces of a film of the insulator. The film was melted and quenched alone by the learned potential PET-MAD, with every mass set to 25 u, and four hydrogens on each face, which extra anions balance (two H₂O in an oxide). Restraints kept it within 21 Å, the anions apart, and each hydrogen on an anion near its face. That potential, with D3's dispersion, laid the sheet on the film and set the stack's height. Then r²SCAN+rVV10 relaxed its atoms for up to about eight steps at Γ, and r²SCAN at one other k-point lined up the sheet and the film's middle by the potentials at their atoms. The insulator's edges are medians over 6 cells of the glass alone, which PET-MAD quenched and r²SCAN relaxed. They are from PBE0 with 1/ε∞ of exact exchange, in one snapshot of PET-MAD's zero-point and 300 K vibrations. The sheet is cut from the 2H crystal, as r²SCAN+rVV10 relaxes that. Its edges are the free sheet's in HSE06, each moved as spin–orbit coupling moves r²SCAN's. The code is our DFT code, but for the crystal, the spin–orbit shifts and the glass's ε∞, which are VASP's. The optical permittivity is from r²SCAN in VASP.", "check_against_measurements": {"summary": "This method failed its check, against 20 barriers for holes by photoemission on MoS₂ and WS₂ of one or more layers. A change of insulator was 1.31 eV off (root mean square), where 0.5 was allowed and predicting no change gives 1.28. The values were 1.0 eV off, and the worst, one each of TiO₂ and ZnO, 2.5 eV. Three changes of channel on silica were 0.95 eV off, against 0.57. Six conduction edges by internal photoemission were from 0.4 eV too low to 1.4 eV too high. These figures are from before hydrogen was tethered to the anions in the melt. The channel's gap, which the barrier for electrons subtracts, is unchecked, as are the density, the permittivity and the bonds.", "properties": {}}, "caveats": ["The barriers rest on the dipoles of the film's faces, which the potential and the assumed amount of hydrogen set, and the standard errors leave that out. The potential feels no long-range field, and nothing keeps a film unpolarised. So a stack's barriers are for the film's middle, between faces whose own can differ by 2 eV. An insulator that is grown on a sheet may meet it quite differently, and its screening of the sheet's gap isn't included.", "A stack has a gap if r²SCAN gives it over 0.3 eV at its one k-point. The others are averaged in, and the mean is unsound if they are the majority.", "By our own rule, a cell is partly crystallised if its cations' strongest Bragg peak is over half a perfect crystal's. Glassy ones have 0.15 to 0.4 of it, and some lie between.", "The hybrid's gaps of these glasses can miss those of real films by about 2 eV either way. Silica's is 9.9 eV against a measured 8.9 (Afanas'ev and Stesmans, 2000).", "The quick quench leaves defects in some films, such as molecules of water, or silicon with under four anions."], "against_photoemission": "This very pair wasn't compared. In the check's SiO₂ on monolayer MoS₂, the insulator's conduction edge over the channel's valence edge is 1.41 eV above one group's measured value. In the check's SiO₂ on multilayer MoS₂, the insulator's conduction edge over the channel's valence edge is 0.97 eV above one group's measured value. This design may miss by another amount.", "percent_of_stacks_with_a_gap": 100.0, "channel_gap_ev": 2.088, "values": {"electron_barrier_ev": 2.997, "hole_barrier_ev": 3.896, "insulator_gap_ev": 8.981, "density_g_cm3": 2.627, "optical_permittivity": 2.398}, "standard_errors_of_sampling": {"electron_barrier_ev": 0.165, "hole_barrier_ev": 0.165, "insulator_gap_ev": 0.105, "density_g_cm3": 0.036, "optical_permittivity": 0.027}, "standard_deviation_between_stacks_ev": 0.475, "with_the_glass_edges_from": {"r2scan": {"electron_barrier_ev": 1.757, "hole_barrier_ev": 1.734}, "hse06": {"electron_barrier_ev": 2.01, "hole_barrier_ev": 2.562}, "dielectric_dependent_pbe0_at_rest": {"electron_barrier_ev": 2.954, "hole_barrier_ev": 4.032}}, "partly_crystallised_but_counted_with_the_rest": {"stacks": "0 of 16", "cells_of_the_glass": "0 of 6"}, "estimate_for_four_sheets": {"how": "No such stack was calculated. Four free sheets' edges are placed by the potentials at their outermost sheet's atoms, in the monolayer's line-up. They are from a 6×6 k-mesh, which can widen the gap by about 0.1 eV.", "electron_barrier_ev": 3.005, "hole_barrier_ev": 4.436, "channel_gap_ev": 1.541}, "definitions": "The barrier for holes is the channel's valence edge less the insulator's, and that for electrons is the insulator's conduction edge less the channel's. By our own rule, the glass's valence edge passes over one filled level for every 20 anions, which in oxides usually puts it 0.2 to 0.7 eV under the highest, and with nitrogen can put it further. Its conduction edge passes over up to as many empty levels that are spread over fewer than ten atoms.", "run_times": ["r²SCAN and HSE06 on the channel in our DFT code, 2 runs (3 to 12 atoms): 8 to 30 s each on 16 vCPUs (AMD EPYC, Intel Xeon).", "melt, quench and vibrations of the glass with PET-MAD, 6 runs (105 atoms): 2,096 to 2,919 s each on 4 vCPUs (AMD EPYC).", "r²SCAN relaxation of the glass in our DFT code, 6 runs (105 atoms): 147 to 298 s each on 16 vCPUs (AMD EPYC, Intel Xeon).", "levels of the glass in our DFT code, once with HSE06 and twice with dielectric-dependent PBE0, 6 runs (105 atoms): 172 to 448 s each on 16 vCPUs (AMD EPYC, Intel Xeon).", "melt and quench of the film with PET-MAD, 16 runs (132 atoms): 1,744 to 2,681 s each on 4 vCPUs (AMD EPYC).", "relaxation of the sheet on the film with PET-MAD and D3, 16 runs (168 atoms): 246 to 754 s each on 4 vCPUs (AMD EPYC, Intel Xeon).", "r²SCAN+rVV10 relaxation of the stack in our DFT code, 16 runs (168 atoms): 66 to 124 s each on 16 vCPUs (AMD EPYC, Intel Xeon)."]}